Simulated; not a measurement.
{"formula": "CsLiTcBr6", "space_group": "P312", "property": "electric field gradients and quadrupole couplings", "method": {"name": "r²SCAN+rVV10", "program": "dft", "known_error": "In our tests on 74 crystals, none a known magnet or with a U, 83 quadrupole couplings lay typically 10% from the measured ones, but small ones can be far off, and in four salts with nearly degenerate d orbitals Fe's Mössbauer splittings were mostly 1.6 to 3 times too large."}, "notes": ["The gradients are for atoms at rest. Vzz is the tensor's principal value of largest size. A coupling is the size of eQVzz/h, for the isotope's tabulated quadrupole moment Q (Stone, IAEA, INDC(NDS)-0833, 2021).", "The gradients are those of the magnetic state, whose order, uneven filling of the orbitals or slight distortion can give a site a gradient or an asymmetry that the structure's symmetry forbids. Where it makes a site's atoms differ, the largest is given. An NQR line leaves out the hyperfine field of that order, which would split it.", "The remaining notes are on the crystal's structure and ground state.", "Without a U, the gap in r²SCAN+rVV10 of a compound with moments on an open d shell can be several times too narrow.", "r²SCAN+rVV10 can choose the wrong magnetic order, or give one to a crystal that really has none."], "structure": {"cell": {"a": 6.707, "c": 8.13}, "sites": [["Cs", "1a", 0, 0, 0], ["Li", "1d", "1/3", "2/3", 0.5], ["Tc", "1f", "2/3", "1/3", 0.5], ["Br", "6l", 0.3699, 0.0184, 0.6796]], "relaxed_in": "r²SCAN+rVV10", "starting_structure": "a calculated one from the Alexandria database"}, "values": {"sites": {"Cs": {"Vzz_1e21_V_per_m2": -7.05, "asymmetry": 0.0, "isotope": "133Cs", "quadrupole_coupling_size_MHz": 0.584, "highest_NQR_line_MHz": 0.125}, "Li": {"Vzz_1e21_V_per_m2": 0.01, "asymmetry": 0.03, "isotope": "7Li", "quadrupole_coupling_size_MHz": 0.0097, "highest_NQR_line_MHz": 0.0048}, "Tc": {"Vzz_1e21_V_per_m2": -0.018, "asymmetry": 0.75, "isotope": "99Tc", "quadrupole_coupling_size_MHz": 0.057, "highest_NQR_line_MHz": 0.009}, "Br": {"Vzz_1e21_V_per_m2": 32.8, "asymmetry": 0.14, "Vzz_axis": "towards a neighbouring Tc", "isotope": "79Br", "quadrupole_coupling_size_MHz": 245, "highest_NQR_line_MHz": 123}}}, "ground_state": {"method": "r²SCAN+rVV10", "program": "dft", "energy_above_hull_meV_per_atom": 81, "magnetic_order": "antiferromagnetic"}, "notes_on_the_results": {"notes": ["Among the atoms of Br, Vzz lies along 6 different directions.", "By Löwdin's projections, Br's p orbital along the axis of Vzz holds 1.60 electrons, and the two across it 1.90 each on average. These counts move charge from anions to cations, so they compare only between sites with like neighbours, and to about 0.03 electron. In our tests such counts followed large changes of a gradient, but not always those of about 10%."]}, "run_times": {"this_property": ["r²SCAN+rVV10 single point with electric field gradients (18 atoms, 96 k-points, spin-polarised): 43 s on 16 vCPUs (Intel Xeon).", "r²SCAN+rVV10 single point (18 atoms, 96 k-points, spin-polarised): 99 s on 16 vCPUs (Intel Xeon).", "Together these used 38 vCPU-minutes."]}}